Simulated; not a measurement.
{"formula": "Zr2Te3", "space_group": "C2/m", "property": "Bader charges", "method": {"name": "r²SCAN+rVV10, with Bader's analysis of the density", "program": "our DFT code", "known_error": "In our tests on over 100 crystals, our DFT code's and VASP's mean charges of an element differed by 0.01 e in the median, and by about 0.3 e at most, in perchlorates, where our DFT code's match a calculation with all the electrons."}, "notes": ["A Bader charge is not an oxidation state: in a salt it's usually smaller, and in an alloy it also counts how the atoms share the space.", "Our own script averages the atoms' charges, and gives any maximum of the density on a bond between two like atoms of a non-metal or metalloid to those atoms.", "Electrons between the atoms, as in an electride, count as an atom's unless the density has a maximum there.", "The values leave out spin–orbit coupling."], "values": {"mean_charges_e": {"Zr": 1.62, "Te": -1.08}, "mean_basin_volumes_Å3": {"Zr": 15.7, "Te": 36.4}}, "structure": {"cell": {"a": 6.95, "b": 12.019, "c": 7.127, "beta": 109.07}, "sites": [["Zr", "2a", 0, 0, 0], ["Zr", "2d", 0, 0.5, 0.5], ["Zr", "4g", 0, 0.334, 0], ["Te", "4i", 0.2344, 0, 0.7376], ["Te", "8j", 0.2493, 0.1722, 0.2649]], "relaxed_in": "r²SCAN+rVV10", "starting_structure": "a calculated one from the Open Quantum Materials Database"}, "ground_state": {"method": "r²SCAN+rVV10", "program": "our DFT code", "energy_above_hull_meV_per_atom": 45, "magnetic_order": "none"}, "notes_on_the_results": {"notes": ["The remaining notes are on the crystal's structure and ground state.", "Another structure of this formula, one from the Materials Project in space group R-3, lies 43 meV per atom below the crystal."]}, "run_times": {"this_property": ["Our DFT code, r²SCAN+rVV10 single point with Bader charges (10 atoms, 288 k-points): 19 s on 16 vCPUs (AMD EPYC)."]}}